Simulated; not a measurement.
{"formula": "Ba2Pt6SnSb", "space_group": "C2/m", "property": "relaxed structure and formation energy", "method": {"name": "r²SCAN", "program": "our DFT code", "known_error": "On alloys and other crystals with few anions or none in our tests, it missed measured formation enthalpies by 0.05 eV per atom and volumes by 1.5% on average. Its competing phases and elements may have used any of our builds. Put on one zero, their energies agreed within 0.13 meV per atom in nine of ten, but about one magnetic run in fifty ended in another state."}, "notes": ["A learned potential took the relaxation's first steps, and DFT finished it. No distortion of lower symmetry was looked for, except any that an order of spins or orbitals brings, so the crystal may be unstable against one.", "The values with spin–orbit coupling rest on a further run, with no atom moved. All the others leave it out. In our tests on six compounds, our DFT code and VASP differed by 0.01 eV per atom on average in the coupling's effect on the formation energy.", "The hull is built from a list of measured and predicted phases of these elements, in the same method. Most of those were relaxed by a learned potential and then loosely by DFT, which in a few left the potential's cell as it was.", "In our tests the cohesive energies of 22 transition metals missed by 0.4 eV per atom on average, and a compound carries its elements' errors in proportion.", "The states at the Fermi level are averaged over about 0.1 eV.", "A label such as Pt1 counts that element's sites, in the structure's order.", "The formation energy is relative to bcc Ba, fcc Pt, grey Sn and rhombohedral Sb.", "Our list of phases has no other structure of this formula, so none was compared.", "r²SCAN puts grey tin, the reference for Sn, about 0.1 eV per atom too far below white tin, the metal (against the real difference in Mehl et al., arXiv:2010.07168). So a metal's formation energy can be about 0.1 eV too high for each Sn atom, as our fit to measured intermetallics also finds, with a wide scatter. That changes its energy above the hull only where elemental Sn is a competing phase."], "values": {"formation_energy_eV_per_atom": -0.724, "energy_above_hull_meV_per_atom": 38, "cohesive_energy_eV_per_atom": 5.12, "band_gap_eV": 0.0, "states_at_fermi_level_per_eV_per_atom": 0.39, "unenhanced_sommerfeld_coefficient_mJ_per_K2_per_mol_of_atoms": 0.91, "density_g_per_cm3": 11.63, "volume_Å3_per_atom": 24.07, "magnetic_order": "none", "formation_energy_with_spin_orbit_eV_per_atom": -0.68, "band_gap_with_spin_orbit_eV": 0.0, "states_at_fermi_level_with_spin_orbit_per_eV_per_atom": 0.43, "dimensions_of_bonding": 3, "is_polar": false, "nearest_neighbours_Å": {"Pt–Sb": 2.63, "Pt–Sn": 2.66, "Ba–Pt": 3.29}, "neighbours": {"Ba": "11 Pt at 3.29 to 3.70 Å, 2 Sn at 3.74 Å and 2 Sb at 3.75 Å", "Pt1": "1 Sn at 2.67 Å, 1 Sb at 2.68 Å, 4 Pt (2 at 2.71 and 2 at 2.73 Å) and 3 Ba (2 at 3.29 and 1 at 3.70 Å) [2 more Pt at 3.50 Å]", "Pt2": "1 Sb at 2.63 Å, 1 Sn at 2.66 Å, 4 Pt at 2.71 to 2.87 Å and 4 Ba at 3.51 to 3.69 Å", "Sn": "6 Pt (4 at 2.66 and 2 at 2.67 Å) and 4 Ba at 3.74 Å", "Sb": "6 Pt (4 at 2.63 and 2 at 2.68 Å) and 4 Ba at 3.75 Å"}, "lowest_mixture_of_other_formulas": [{"formula": "BaPt5", "space_group": "P6/mmm", "share_of_atoms": 0.4, "formation_energy_eV_per_atom": -0.566, "structure_is_from": "the Materials Project"}, {"formula": "BaPtSb", "space_group": "P-6m2", "share_of_atoms": 0.3, "formation_energy_eV_per_atom": -1.094, "structure_is_from": "the Materials Project"}, {"formula": "PtSn", "space_group": "P6_3/mmc", "share_of_atoms": 0.2, "formation_energy_eV_per_atom": -0.607, "structure_is_from": "the Materials Project"}, {"formula": "BaPt2", "space_group": "Fd-3m", "share_of_atoms": 0.1, "formation_energy_eV_per_atom": -0.863, "structure_is_from": "the Materials Project"}], "energy_above_that_mixture_meV_per_atom": 38}, "structure": {"cell": {"a": 13.009, "b": 5.677, "c": 8.837, "beta": 132.48}, "sites": [["Ba", "4i", 0.251, 0, 0.8043], ["Pt", "4i", 0.2489, 0, 0.3829], ["Pt", "8j", 0.0333, 0.2469, 0.2859], ["Sn", "2a", 0, 0, 0], ["Sb", "2d", 0, 0.5, 0.5]], "relaxed_in": "r²SCAN", "before_relaxation": {"source": "a calculated one from the Alexandria database", "space_group": "C2/m", "cell": {"a": 13.086, "b": 5.74, "c": 8.917, "beta": 132.55}, "sites": [["Ba", "4i", 0.2514, 0, 0.8031], ["Pt", "4i", 0.2491, 0, 0.3852], ["Pt", "8j", 0.032, 0.2466, 0.285], ["Sn", "2a", 0, 0, 0], ["Sb", "2d", 0, 0.5, 0.5]]}}, "notes_on_the_results": {"notes": ["No lower state came from starting with parallel spins."]}, "run_times": {"relaxation_and_ground_state": ["The learned potential PET-MAD, first guess at the structure, which DFT may not use (10 atoms): 11 s on 4 vCPUs (AMD EPYC).", "Our DFT code, r²SCAN single point, 2 runs (10 atoms): 12 s (144 k-points, light settings) and 19 s (45 k-points, spin-polarised) on 4 vCPUs.", "Our DFT code, r²SCAN single point, 3 runs (10 atoms): from 7 s (144 k-points, spin-polarised, light settings) to 13 s (360 k-points) on 16 vCPUs, summing to 31 s.", "Our DFT code, r²SCAN relaxation (10 atoms, 180 k-points, 6 steps): 15 s on 16 vCPUs (AMD EPYC).", "Our DFT code, r²SCAN single point with band energies (10 atoms, 180 k-points, bands at 276 k-points): 21 s on 16 vCPUs (AMD EPYC).", "Our DFT code, r²SCAN single point with density of states (10 atoms, 75 k-points, 600-point k-mesh for the density of states): 15 s on 16 vCPUs (AMD EPYC).", "Our DFT code, r²SCAN+SOC single point with density of states (10 atoms, 75 k-points, 600-point k-mesh for the density of states): 44 s on 16 vCPUs (AMD EPYC).", "Together these used 36 vCPU-minutes."]}}